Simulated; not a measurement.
{"material": "amorphous Si₉₀Ti₁₀ oxide", "family": "silicate glasses and oxynitrides", "design": {"base": "Si", "second": "Ti", "second_percent": 10, "third": null, "third_percent": 0, "fourth": null, "fourth_percent": 0, "nitrogen": 0}, "nominal_atomic_percent": {"O": 66.67, "Si": 30.0, "Ti": 3.33}, "method": "One cell of this glass, which learned potentials quenched from the melt and DFT then relaxed. One cell's values scatter about the glass's. Springs kept the hot anions from pairing. So fast a quench leaves more disorder than a real glass has, and the composition may really crystallise or unmix. VASP then calculated the cells in r²SCAN+rVV10 at one k-point, without spin. A cell counts as relaxed if no force is over 0.15 eV/Å. A learned potential proposes how the ions follow a strain or a field, and directions in which it slides are pinned. That can leave one cell's modulus a fifth too high. The moduli are Voigt's averages, an upper bound. Neighbours are counted within 1.32 times the cation's usual distance to its three nearest anions, and their means are over the cations. The mean bond length averages each kind of bond's median. The formation energy is from the elements' crystals and molecules, whose runs had their own cutoff and k-meshes, with no correction. The electrons' responses are plain r²SCAN's. The spectrum is of independent electrons on a finer mesh, with the empty bands raised by HSE06's shift. Tauc's line is fitted where α is 30,000 to 100,000 per cm, and no gap is given where it ends well below the cells' lowest transitions. The index is at 633 nm, from ε∞ in a finite field, with that spectrum's dispersion.", "check_against_measurements": {"summary": "Against measurements on dense films and bulk glasses of oxides and oxynitrides, this method's mean error, and its root-mean-square error in a change, were: density 1% low and 5% (45 cases); Young's modulus 18% low and 21% (29 cases); index 1% high and 3% (34 cases); dielectric constant κ 3% low and 37% (76 cases); Tauc gap 13% low and 23% (31 cases, and 1 with no value). Over amorphous materials of all sorts, they were 1% high and 2% for 50 bond lengths, and 1% high and 13% for 53 coordination numbers. No formation energy or thermal conductivity was compared.", "properties": {"density": {"bar": "met", "least_change_taken_as_resolved": "12%"}, "Young's modulus": {"bar": "missed, with an error in a change of 21% (23% among films), against a bar of 11% and 64% for predicting no change", "least_change_taken_as_resolved": "26%"}, "refractive index": {"bar": "missed, with an error in a change of 4.1% among films, against a bar of 3.5% and 19% for predicting no change", "least_change_taken_as_resolved": "7%"}, "dielectric constant κ": {"bar": "missed, with an error in a change of 37% (45% among films), against a bar of 15% and 90% for predicting no change", "least_change_taken_as_resolved": "57%"}, "Tauc gap": {"bar": "missed, with an error in a change of 23%, against a bar of 9% and 39% for predicting no change", "least_change_taken_as_resolved": "26%"}, "mean bond length": {"bar": "missed, with an error in a change of 2.7% among films, against a bar of 2% and 22% for predicting no change", "least_change_taken_as_resolved": "4%"}, "mean coordination number": {"bar": "missed, with an error in a change of 13% (15% among films), against a bar of 10% and 69% for predicting no change", "least_change_taken_as_resolved": "17%"}}}, "atoms_in_the_cell": {"O": 66, "Si": 30, "Ti": 3}, "density_g_per_cm3": 2.217, "youngs_modulus_gpa": 62.957, "mean_coordination": 4.0, "mean_bond_length_angstrom": 1.64, "formation_energy_ev_per_atom": -2.997, "bulk_modulus_gpa": 38.608, "shear_modulus_gpa": 25.629, "failures": [], "structure_from_the_learned_potential": {"cubic_cell_side_angstrom": 11.532, "positions_angstrom": {"O": [[11.134, 4.343, 6.02], [6.638, 2.251, 5.589], [5.668, 10.823, 0.228], [0.377, 9.075, 7.203], [8.72, 0.663, 4.408], [7.743, 6.718, 1.615], [3.938, 0.587, 5.965], [3.128, 10.256, 11.06], [6.673, 4.331, 2.054], [2.418, 7.647, 8.106], [9.637, 1.059, 10.804], [7.671, 2.328, 0.564], [0.454, 1.149, 8.889], [9.586, 5.761, 9.325], [1.496, 0.014, 6.777], [5.583, 2.568, 8.002], [5.835, 8.307, 11.167], [11.117, 1.881, 6.61], [5.531, 9.105, 2.187], [2.07, 5.046, 5.272], [9.495, 8.849, 6.047], [7.009, 8.593, 6.654], [6.459, 4.65, 6.444], [11.109, 5.878, 4.065], [0.464, 6.659, 6.525], [6.226, 11.454, 4.757], [1.888, 1.621, 4.776], [2.195, 2.274, 2.316], [10.142, 7.85, 1.8], [9.054, 7.635, 11.012], [9.173, 3.614, 2.4], [7.843, 9.293, 1.048], [6.126, 0.105, 7.448], [3.335, 5.239, 7.674], [11.049, 3.728, 8.589], [8.926, 8.118, 8.425], [5.582, 7.859, 4.557], [7.026, 1.966, 3.024], [4.812, 7.251, 7.018], [4.182, 3.485, 5.95], [1.748, 3.298, 7.186], [4.771, 9.743, 6.18], [11.087, 10.566, 5.073], [0.969, 8.92, 0.95], [4.728, 0.483, 9.615], [0.723, 8.612, 3.465], [5.193, 6.507, 2.419], [8.821, 3.402, 10.057], [7.23, 1.3, 9.651], [10.43, 11.055, 7.489], [5.827, 5.714, 0.028], [8.666, 4.302, 4.914], [3.72, 1.175, 0.371], [7.074, 6.665, 9.491], [8.447, 6.419, 6.427], [0.217, 3.437, 3.674], [11.439, 1.055, 3.115], [0.491, 10.731, 10.783], [2.284, 8.227, 5.557], [10.466, 10.243, 2.367], [1.826, 11.326, 1.464], [1.101, 1.84, 11.527], [2.391, 10.558, 4.421], [3.322, 8.318, 3.207], [8.689, 4.017, 7.534], [4.423, 6.738, 9.569]], "Si": [[7.675, 3.058, 2.013], [0.125, 0.589, 7.426], [6.232, 9.404, 0.769], [8.454, 7.956, 6.887], [1.077, 2.112, 3.48], [10.694, 9.825, 6.464], [3.758, 6.724, 8.105], [5.922, 1.128, 8.702], [2.166, 8.973, 4.128], [5.768, 6.866, 10.433], [2.245, 1.318, 1.031], [8.709, 7.895, 1.03], [6.374, 5.816, 1.55], [1.651, 10.228, 0.27], [8.314, 1.986, 10.654], [7.183, 1.215, 4.446], [1.412, 7.912, 6.874], [9.533, 4.222, 8.887], [4.316, 11.428, 11.072], [5.307, 11.261, 6.093], [0.505, 5.549, 5.363], [11.354, 8.895, 2.136], [5.696, 3.213, 6.5], [8.063, 4.855, 6.304], [2.863, 4.254, 6.484], [5.53, 8.331, 6.092], [8.653, 7.039, 9.592], [4.891, 7.942, 3.102], [2.428, 0.271, 5.475], [0.131, 3.303, 7.151]], "Ti": [[11.44, 0.877, 10.559], [10.141, 4.284, 3.827], [10.264, 11.42, 3.731]]}}, "structure_relaxed_by_dft": {"cubic_cell_side_angstrom": 11.521, "positions_angstrom": {"O": [[11.121, 4.355, 6.01], [6.639, 2.247, 5.588], [5.67, 10.819, 0.226], [0.379, 9.085, 7.186], [8.719, 0.659, 4.426], [7.729, 6.718, 1.628], [3.933, 0.593, 5.975], [3.134, 10.241, 11.049], [6.671, 4.328, 2.077], [2.42, 7.645, 8.1], [9.604, 1.017, 10.834], [7.646, 2.337, 0.559], [0.424, 1.154, 8.893], [9.573, 5.755, 9.318], [1.484, 0.023, 6.783], [5.57, 2.566, 7.988], [5.84, 8.292, 11.171], [11.095, 1.887, 6.601], [5.535, 9.103, 2.191], [2.067, 5.055, 5.259], [9.496, 8.835, 6.016], [7.01, 8.595, 6.641], [6.454, 4.651, 6.44], [11.096, 5.888, 4.05], [0.461, 6.659, 6.522], [6.214, 11.438, 4.752], [1.878, 1.631, 4.784], [2.191, 2.268, 2.322], [10.132, 7.828, 1.818], [9.041, 7.633, 11.009], [9.172, 3.595, 2.387], [7.847, 9.297, 1.057], [6.127, 0.101, 7.441], [3.339, 5.232, 7.659], [11.051, 3.738, 8.575], [8.934, 8.119, 8.41], [5.577, 7.848, 4.555], [7.029, 1.949, 3.023], [4.814, 7.242, 7.016], [4.179, 3.482, 5.926], [1.748, 3.295, 7.156], [4.759, 9.731, 6.181], [11.082, 10.564, 5.043], [0.977, 8.89, 0.95], [4.719, 0.485, 9.6], [0.724, 8.607, 3.47], [5.177, 6.505, 2.41], [8.844, 3.371, 10.044], [7.221, 1.3, 9.641], [10.401, 11.048, 7.466], [5.842, 5.695, 0.024], [8.655, 4.305, 4.896], [3.708, 1.17, 0.37], [7.071, 6.673, 9.469], [8.445, 6.414, 6.417], [0.205, 3.436, 3.683], [11.431, 1.049, 3.102], [0.495, 10.704, 10.772], [2.287, 8.218, 5.553], [10.469, 10.234, 2.333], [1.83, 11.297, 1.473], [1.071, 1.814, 0.017], [2.385, 10.56, 4.427], [3.321, 8.33, 3.202], [8.688, 4.006, 7.521], [4.42, 6.73, 9.566]], "Si": [[7.664, 3.05, 2.014], [0.108, 0.596, 7.425], [6.236, 9.401, 0.773], [8.455, 7.954, 6.872], [1.069, 2.113, 3.484], [10.684, 9.825, 6.436], [3.758, 6.717, 8.101], [5.916, 1.128, 8.692], [2.166, 8.974, 4.131], [5.772, 6.854, 10.424], [2.235, 1.307, 1.039], [8.702, 7.89, 1.04], [6.365, 5.807, 1.556], [1.656, 10.202, 0.272], [8.305, 1.972, 10.651], [7.18, 1.205, 4.449], [1.412, 7.914, 6.872], [9.531, 4.216, 8.878], [4.315, 11.419, 11.059], [5.297, 11.247, 6.092], [0.502, 5.559, 5.351], [11.35, 8.873, 2.135], [5.688, 3.213, 6.487], [8.061, 4.851, 6.297], [2.865, 4.254, 6.463], [5.528, 8.323, 6.089], [8.653, 7.043, 9.581], [4.886, 7.94, 3.1], [2.421, 0.282, 5.484], [0.13, 3.309, 7.135]], "Ti": [[11.409, 0.855, 10.564], [10.123, 4.298, 3.807], [10.246, 11.403, 3.7]]}}, "run_times": ["melt and quench on the learned potential PET-MAD-S 1.6, 4 runs (99 atoms): 2,893 to 7,351 s each on 4 vCPUs (AMD EPYC, Intel Xeon).", "r²SCAN+rVV10 relaxation in VASP, 6 runs (99 to 102 atoms): 250 to 621 s each on 16 vCPUs (AMD EPYC, Intel Xeon).", "r²SCAN response to a field in VASP, 4 runs (99 to 102 atoms): 896 to 1,639 s each on 16 vCPUs (AMD EPYC, Intel Xeon).", "r²SCAN response to a field in VASP (again, by damped steps, as the Born charges had missed their sum rule), 2 runs (99 atoms): 1,004 to 1,491 s each on 16 vCPUs (Intel Xeon).", "r²SCAN+rVV10 force constants in VASP, 4 runs (99 to 102 atoms): 470 to 742 s each on 16 vCPUs (AMD EPYC, Intel Xeon).", "r²SCAN+rVV10 elastic constants in VASP, 6 runs (99 to 102 atoms): 766 to 2,201 s each on 16 vCPUs (AMD EPYC, Intel Xeon).", "HSE06 levels in VASP, 4 runs (99 to 102 atoms): 141 to 294 s each on 16 vCPUs (AMD EPYC, Intel Xeon).", "r²SCAN optical spectrum in VASP, 4 runs (99 to 102 atoms): 630 to 977 s each on 16 vCPUs (AMD EPYC).", "melt and quench on the learned potential PET-MAD-S 1.6 (with VASP's single points, to correct its pressure), 2 runs (102 atoms): 5,487 to 5,518 s each on 4 vCPUs (AMD EPYC)."]}